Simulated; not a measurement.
{"material": "amorphous ErLaO₃ on Si", "family": "amorphous insulators on silicon, germanium and other cubic channels", "design": {"channel": "Si", "host": "La", "guest": "Er", "share": 0.5, "nitrogen": 0}, "what": "one cell of amorphous ErLaO₃", "formula": "Er19La19O57", "method": "Quenched from the melt with the learned potential PET-MAD, which also gave the vibrations, and relaxed with its cell in r²SCAN (our DFT code). The gap with vibrations is from one snapshot, so its difference from the gap at rest is noisy. A gap is at Γ. It passes over one filled level for every 20 anions, and up to as many empty ones that are spread over fewer than ten atoms. The optical permittivity is from r²SCAN in VASP.", "check_against_measurements": {"summary": "This method failed its check, against internal photoemission from one group on 12 channels and photoemission from seven groups on silicon. Between channels, a change in the insulator's conduction edge over the channel's valence edge was 0.68 eV off (root mean square), where 0.5 was allowed and predicting no change gives 0.70. A change of insulator was 0.69 eV off for electrons, against 0.64, and 0.87 for holes, against 0.92. Without silica, both were about twice as far off as predicting no change. Against internal photoemission, the conduction edges of insulators other than silica lay 0.5 eV too low on silicon, on average, and 0.5 eV too high on germanium. Barriers for holes were 0.7 eV too high on average, and Al₂O₃'s and HfO₂'s on silicon 0.9 to 2.3 eV too high. Nine of the alloy channels weren't compared, SiGe among them. The channel's gap, which the barrier for electrons subtracts, is unchecked, as are the density, the permittivity and the bonds.", "properties": {}}, "known_limit": "Where our DFT code holds a lanthanide's 4f shell in the core, it uses pslibrary's PAW files with an added f projector. That projector was set by agreement with VASP, so a repeat in VASP isn't wholly independent.", "caveats": ["The learned potential treated Er as Y. DFT has Er with its 4f shell in the core, so the edges leave out any 4f levels.", "By our own rule, a cell is partly crystallised if its cations' strongest Bragg peak is over half a perfect crystal's. Glassy ones have 0.15 to 0.4 of it, and some lie between.", "The hybrid's gaps of these glasses can miss those of real films by about 2 eV either way. Silica's is 9.9 eV against a measured 8.9 (Afanas'ev and Stesmans, 2000)."], "quench_ps": 13.8, "partly_crystallised": false, "density_g_cm3": 7.355, "optical_permittivity_zz": 4.04, "gap_ev": {"r2scan": 3.894, "hse06": 4.916, "dielectric_dependent_pbe0": 5.63, "dielectric_dependent_pbe0_with_vibrations": 5.295}, "cations": {"Er": {"anions_around": 6.263, "median_bond_angstrom": 2.247}, "La": {"anions_around": 6.368, "median_bond_angstrom": 2.446}}, "largest_force_left_ev_angstrom": 0.008, "structure_from_learned_potential": {"lattice_angstrom": [[11.638, 0.0, 0.0], [0.0, 11.638, 0.0], [0.0, 0.0, 11.638]], "sites_fractional": [["O", 0.1039, 0.3433, 0.8555], ["La", 0.2343, 0.984, 0.729], ["La", 0.3209, 0.7152, 0.5756], ["O", 0.1097, 0.619, 0.9195], ["Er", 0.4885, 0.0252, 0.5322], ["Er", 0.1244, 0.7522, 0.2871], ["O", 0.6535, 0.899, 0.9163], ["O", 0.4788, 0.337, 0.3721], ["O", 0.9912, 0.6068, 0.4074], ["O", 0.6004, 0.0124, 0.2024], ["Er", 0.9472, 0.8553, 0.0323], ["O", 0.2938, 0.7514, 0.207], ["La", 0.6945, 0.06, 0.0337], ["O", 0.2863, 0.4878, 0.067], ["La", 0.8786, 0.282, 0.2363], ["Er", 0.9922, 0.1931, 0.5364], ["Er", 0.2905, 0.24, 0.3797], ["O", 0.3643, 0.1412, 0.6187], ["Er", 0.5332, 0.1877, 0.2671], ["O", 0.6295, 0.6357, 0.8701], ["La", 0.3518, 0.568, 0.2483], ["Er", 0.5855, 0.4878, 0.7575], ["O", 0.0017, 0.3914, 0.1223], ["O", 0.8498, 0.4768, 0.8907], ["O", 0.8653, 0.7113, 0.9496], ["O", 0.5566, 0.8711, 0.4213], ["O", 0.3961, 0.0665, 0.3594], ["O", 0.8763, 0.2417, 0.7053], ["La", 0.616, 0.4834, 0.274], ["O", 0.8813, 0.0058, 0.9343], ["Er", 0.0747, 0.0462, 0.2458], ["O", 0.0995, 0.8937, 0.1368], ["O", 0.1064, 0.1838, 0.3765], ["O", 0.3452, 0.231, 0.1882], ["O", 0.6743, 0.3035, 0.1892], ["O", 0.4078, 0.8898, 0.6487], ["O", 0.2794, 0.3657, 0.5233], ["O", 0.8517, 0.3196, 0.4367], ["La", 0.7193, 0.2221, 0.568], ["La", 0.4409, 0.893, 0.2535], ["Er", 0.1849, 0.3472, 0.1356], ["Er", 0.8034, 0.6644, 0.7728], ["O", 0.8005, 0.8322, 0.1656], ["O", 0.5206, 0.1412, 0.9871], ["O", 0.9528, 0.5832, 0.6827], ["La", 0.5171, 0.7989, 0.7978], ["O", 0.3692, 0.9377, 0.0677], ["Er", 0.0786, 0.7146, 0.759], ["La", 0.9719, 0.8634, 0.5313], ["O", 0.6838, 0.7995, 0.6831], ["O", 0.2383, 0.6474, 0.4058], ["O", 0.1194, 0.8757, 0.8772], ["O", 0.2129, 0.4152, 0.3061], ["O", 0.0831, 0.9069, 0.3756], ["O", 0.1055, 0.1181, 0.6657], ["La", 0.4979, 0.2066, 0.7946], ["Er", 0.8555, 0.6729, 0.2797], ["O", 0.2984, 0.1444, 0.8553], ["O", 0.7278, 0.5449, 0.6378], ["O", 0.6191, 0.0765, 0.6804], ["Er", 0.735, 0.3821, 0.0053], ["O", 0.0358, 0.3789, 0.5778], ["O", 0.1307, 0.158, 0.0863], ["O", 0.8354, 0.2271, 0.0207], ["La", 0.6321, 0.7006, 0.5102], ["Er", 0.9596, 0.4047, 0.7563], ["La", 0.0017, 0.1699, 0.9339], ["O", 0.7445, 0.5638, 0.3904], ["La", 0.7817, 0.9655, 0.751], ["O", 0.205, 0.5818, 0.6623], ["O", 0.0038, 0.6821, 0.1614], ["O", 0.4875, 0.5756, 0.4146], ["La", 0.2307, 0.2794, 0.699], ["O", 0.5368, 0.6468, 0.1779], ["Er", 0.1469, 0.4965, 0.4754], ["O", 0.8916, 0.0838, 0.2371], ["La", 0.2808, 0.5241, 0.8662], ["O", 0.8114, 0.795, 0.422], ["O", 0.8665, 0.0384, 0.5335], ["O", 0.3431, 0.7157, 0.8569], ["O", 0.1561, 0.8266, 0.6257], ["La", 0.7479, 0.9695, 0.3435], ["Er", 0.4502, 0.433, 0.5364], ["La", 0.6746, 0.7184, 0.048], ["Er", 0.338, 0.1148, 0.0357], ["O", 0.5811, 0.3402, 0.63], ["Er", 0.9653, 0.5565, 0.0263], ["O", 0.395, 0.3948, 0.7548], ["O", 0.4853, 0.6161, 0.6501], ["O", 0.7733, 0.5453, 0.135], ["O", 0.9162, 0.8178, 0.7215], ["Er", 0.8713, 0.5007, 0.5166], ["O", 0.6072, 0.3538, 0.8849], ["La", 0.24, 0.7959, 0.0122], ["O", 0.6299, 0.1202, 0.4204]]}, "structure_after_r2scan": {"lattice_angstrom": [[12.121, 0.038, 0.484], [0.038, 10.863, 0.354], [0.484, 0.354, 11.57]], "sites_fractional": [["O", 0.0613, 0.3031, 0.8278], ["La", 0.2226, 0.9866, 0.7196], ["La", 0.3418, 0.7116, 0.5792], ["O", 0.1181, 0.5926, 0.9185], ["Er", 0.4976, 0.0291, 0.5269], ["Er", 0.1249, 0.7206, 0.2678], ["O", 0.655, 0.9129, 0.9123], ["O", 0.4812, 0.3479, 0.3659], ["O", 0.9894, 0.6255, 0.4053], ["O", 0.5963, 0.0138, 0.1916], ["Er", 0.9646, 0.8514, 0.0177], ["O", 0.2921, 0.7214, 0.1793], ["La", 0.6685, 0.1005, 0.0113], ["O", 0.269, 0.385, 0.0401], ["La", 0.8337, 0.2954, 0.2328], ["Er", 0.9959, 0.1883, 0.5178], ["Er", 0.2756, 0.1979, 0.4273], ["O", 0.3876, 0.1889, 0.5894], ["Er", 0.5071, 0.1934, 0.2596], ["O", 0.655, 0.595, 0.8917], ["La", 0.3455, 0.5391, 0.287], ["Er", 0.5958, 0.4777, 0.7513], ["O", 0.9913, 0.3673, 0.1267], ["O", 0.8644, 0.4714, 0.8888], ["O", 0.8799, 0.7087, 0.94], ["O", 0.558, 0.8651, 0.4335], ["O", 0.3982, 0.0548, 0.3787], ["O", 0.8663, 0.2032, 0.6898], ["La", 0.6094, 0.5005, 0.2816], ["O", 0.886, 0.0135, 0.9367], ["Er", 0.0688, 0.0369, 0.2496], ["O", 0.094, 0.8881, 0.1317], ["O", 0.1093, 0.1952, 0.3541], ["O", 0.3261, 0.2531, 0.2361], ["O", 0.6334, 0.3231, 0.1669], ["O", 0.4006, 0.9049, 0.6576], ["O", 0.2667, 0.3877, 0.4959], ["O", 0.8652, 0.3114, 0.4327], ["La", 0.7204, 0.2111, 0.5589], ["La", 0.44, 0.8757, 0.2578], ["Er", 0.1542, 0.3363, 0.1956], ["Er", 0.8197, 0.6529, 0.7744], ["O", 0.8092, 0.8299, 0.1591], ["O", 0.491, 0.1636, 0.9934], ["O", 0.9692, 0.5932, 0.6577], ["La", 0.5339, 0.8163, 0.7873], ["O", 0.3464, 0.9882, 0.1247], ["Er", 0.0817, 0.7055, 0.7638], ["La", 0.9653, 0.826, 0.5198], ["O", 0.7116, 0.7854, 0.6838], ["O", 0.2504, 0.6699, 0.4177], ["O", 0.1171, 0.8681, 0.8772], ["O", 0.1662, 0.4984, 0.2961], ["O", 0.0862, 0.8813, 0.3685], ["O", 0.154, 0.1419, 0.5932], ["La", 0.485, 0.1954, 0.7883], ["Er", 0.8575, 0.6697, 0.268], ["O", 0.2928, 0.1356, 0.8544], ["O", 0.7604, 0.5079, 0.6571], ["O", 0.6099, 0.0587, 0.6749], ["Er", 0.7132, 0.4149, 0.9924], ["O", 0.0249, 0.3763, 0.5725], ["O", 0.1382, 0.1573, 0.1039], ["O", 0.8102, 0.2487, 0.032], ["La", 0.6448, 0.6976, 0.5161], ["Er", 0.9268, 0.3756, 0.7425], ["La", 0.9899, 0.1833, 0.987], ["O", 0.7504, 0.5465, 0.3915], ["La", 0.8116, 0.9795, 0.7527], ["O", 0.2143, 0.5608, 0.676], ["O", 0.0005, 0.668, 0.1495], ["O", 0.477, 0.5789, 0.4456], ["La", 0.2182, 0.3096, 0.7057], ["O", 0.5475, 0.6827, 0.1922], ["Er", 0.1357, 0.5286, 0.5035], ["O", 0.9002, 0.0944, 0.2286], ["La", 0.2987, 0.5324, 0.8936], ["O", 0.8062, 0.792, 0.4101], ["O", 0.8832, 0.0263, 0.525], ["O", 0.3759, 0.7304, 0.8964], ["O", 0.1704, 0.8173, 0.6294], ["La", 0.7441, 0.9693, 0.318], ["Er", 0.4423, 0.3949, 0.5395], ["La", 0.6874, 0.7395, 0.0429], ["Er", 0.3182, 0.178, 0.0472], ["O", 0.5874, 0.3431, 0.6202], ["Er", 0.9676, 0.5414, 0.0203], ["O", 0.3996, 0.3949, 0.756], ["O", 0.5084, 0.6416, 0.6778], ["O", 0.7788, 0.541, 0.1388], ["O", 0.9332, 0.8249, 0.7257], ["Er", 0.8786, 0.4935, 0.506], ["O", 0.6344, 0.3205, 0.8658], ["La", 0.2594, 0.8538, 0.0162], ["O", 0.6329, 0.1334, 0.4025]]}, "run_times": ["r²SCAN and HSE06 on the channel's crystal in our DFT code (8 atoms): 26 s on 16 vCPUs (Intel Xeon).", "melt, quench and vibrations of the glass with PET-MAD, 6 runs (95 atoms): 1,149 to 1,726 s each on 4 vCPUs (AMD EPYC).", "r²SCAN relaxation of the glass in our DFT code, 6 runs (95 atoms): 202 to 546 s each on 16 vCPUs (AMD EPYC, Intel Xeon).", "levels of the glass in our DFT code, once with HSE06 and twice with dielectric-dependent PBE0, 6 runs (95 atoms): 272 to 396 s each on 16 vCPUs (AMD EPYC).", "melt and quench of the insulator on the channel with PET-MAD, 10 runs (209 atoms): 539 to 1,199 s each on 16 vCPUs (AMD EPYC, Intel Xeon).", "r²SCAN relaxation of the stack in our DFT code, 10 runs (209 atoms): 156 to 407 s each on 16 vCPUs (AMD EPYC, Intel Xeon)."]}